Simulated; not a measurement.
{"material": "amorphous HfAl₂O₅", "nominal_atomic_percent": {"Al": 25.0, "Hf": 12.5, "O": 62.5}, "how_its_cells_were_made": "The learned potential PET-MAD-S 1.6 cooled 6 melts of about 96 atoms (starting temperature 4200 to 4500 K) at 92 to 98 K/ps, with its pressure corrected to DFT's, to 45% of their starting temperature, and then to 300 K in a few ps. VASP, in r²SCAN+rVV10 without spin, then relaxed each glass's atoms and volume at 0 K. Springs kept the hot anions from pairing. So fast a quench leaves more disorder than a real glass has, and the composition may really crystallise or unmix.", "cell": "Number 4 of 6. One cell's values scatter about the glass's.", "atoms_in_the_cell": {"Al": 24, "Hf": 12, "O": 60}, "structure": {"method": "A learned potential's quench, last relaxed in r²SCAN+rVV10 by our DFT code.", "cubic_cell_side_angstrom": 10.344, "positions_angstrom": {"Al": [[10.13, 8.17, 6.24], [9.96, 3.94, 9.27], [7.17, 7.09, 0.82], [4.71, 2.75, 9.69], [4.93, 7.78, 8.05], [3.81, 2.52, 5.46], [8.32, 1.49, 10.15], [0.35, 9.63, 8.88], [9.57, 3.51, 4.74], [0.29, 3.04, 1.8], [1.44, 3.53, 6.61], [9.56, 6.99, 9.76], [2.75, 7.62, 5.84], [4.53, 1.65, 2.84], [6.3, 5.06, 8.53], [4.98, 9.15, 5.44], [2.34, 7.92, 10.02], [2.27, 4.75, 0.6], [9.19, 5.49, 6.89], [7.1, 3.91, 0.61], [3.24, 8.41, 2.98], [6.51, 8.49, 3.13], [9.84, 8.96, 3.37], [3.31, 5.23, 8.69]], "Hf": [[1.83, 0.18, 1.47], [8.22, 0.94, 2.72], [8.99, 5.77, 2.84], [3.58, 5.06, 3.84], [3.12, 0.12, 7.93], [6.59, 3.53, 3.96], [1.74, 0.41, 5.07], [6.5, 1.73, 7.18], [9.63, 1.36, 7.08], [5.61, 10.33, 0.32], [6.85, 6.54, 5.64], [7.55, 9.22, 8.28]], "O": [[9.52, 8.66, 7.84], [7.42, 5.28, 7.24], [8.89, 6.96, 5.92], [1.07, 0.04, 7.31], [1.82, 10.3, 9.75], [8.38, 2.32, 4.22], [0.57, 8.12, 9.88], [3.02, 9.43, 5.88], [6.63, 5.5, 10.26], [2.85, 8.46, 1.26], [5.89, 2.62, 0.59], [5.63, 8.98, 9.2], [5.16, 0.04, 6.76], [9.74, 5.6, 8.6], [1.7, 2.06, 1.97], [2.42, 6.17, 9.9], [9.25, 2.08, 1.33], [9.45, 0.57, 9.1], [7.23, 6.86, 2.68], [2.06, 9.66, 3.37], [4.83, 6.04, 8.43], [7.94, 0.22, 6.75], [1.24, 7.32, 6.51], [8.09, 9.38, 3.28], [6.56, 8.35, 4.95], [8.34, 3.31, 9.75], [0.66, 4.05, 0.37], [2.99, 7.06, 4.14], [10.33, 4.49, 6.01], [2.78, 1.81, 6.7], [0.35, 2.89, 8.06], [4.76, 9.06, 3.61], [3.25, 8.43, 8.54], [4.02, 0.61, 1.52], [8.08, 7.97, 9.87], [0.43, 2.08, 5.45], [6.65, 7.71, 7.4], [3.45, 3.91, 9.94], [6.27, 1.46, 3.16], [10.22, 4.07, 3.16], [2.67, 3.83, 5.08], [6.06, 8.53, 1.35], [3.46, 1.31, 4.24], [4.27, 1.13, 9.22], [9.04, 6.12, 0.87], [5.53, 2.71, 5.66], [4.47, 7.55, 6.3], [10.32, 9.51, 5.03], [10.13, 7.28, 3.27], [2.64, 5.16, 2.18], [8.11, 4.87, 4.65], [7.47, 0.39, 0.94], [6.9, 0.86, 9.03], [7.47, 4.18, 2.26], [2.43, 4.67, 7.42], [8.21, 2.71, 6.92], [4.63, 3.41, 3.14], [5.52, 5.35, 4.58], [10.24, 10.21, 2.2], [5.69, 3.4, 8.36]]}}, "density": {"method": "The volume that VASP's r²SCAN+rVV10 gave after the learned potential's quench.", "known_error": "It was 4% from the measured density (root mean square) in 45 oxide glasses and dense films.", "g_per_cm3": 5.62}, "thermal_conductivity": {"method": "Calculated by the harmonic theory of Allen and Feldman, in r²SCAN+rVV10 without spin, by our plane-wave PAW DFT code. That relaxed the cell's atoms again at its volume, to 0.003 eV/Å, and found its force constants by perturbation theory, at 500 eV and Γ. They were interpolated to 4×4×4 wavevectors, with the long-ranged forces of the Born charges. A mode's diffusivity sums its couplings to the others by the heat flux, and we gave that sum's delta function a Gaussian's standard deviation of 1.4 meV, which is four spacings of the lower half of the modes. The modes have Bose–Einstein statistics, and the structure is frozen at every temperature. Anharmonicity, the long free paths of sound waves, any electrons' heat and a film's interfaces are left out.", "known_error": "It usually reads low, and it failed its check on films. For about 55 bulk oxide glasses at room temperature, it gave a median 0.8 of the measured value, and 0.65 to 1.1 for eight in ten. About a quarter of those were measured as diffusivities, which we multiplied by our own heat capacities. For 19 oxide and nitride films the median was 0.8 too, but that range was 0.5 to 1.6, and it predicted the changes between one laboratory's films no better than assuming none. In–Zn and In–Ga–Zn oxides read 0.45 to 0.75, and no oxide of Hf or Zr could be checked. Other temperatures are nearly unchecked, and the cold values can be much lower still, as Si₃N₄'s was at 100 K.", "at_300_k_w_per_m_k": 0.986, "along_x_y_and_z_at_300_k_w_per_m_k": [0.954, 0.949, 1.05], "by_temperature_w_per_m_k": {"100 K": 0.403, "150 K": 0.611, "200 K": 0.774, "250 K": 0.895, "300 K": 0.986, "400 K": 1.1, "500 K": 1.17, "600 K": 1.21}}, "dielectric_response": {"method": "Perturbation theory in r²SCAN+rVV10 by our DFT code, on a shifted 2×2×2 mesh, with the ions' part from the harmonic modes at Γ. One soft mode can dominate that part in a cell.", "known_error": "These weren't themselves checked against measurements. In 356 oxide cells both constants were a median 2% above those of a method in VASP, whose static constant erred by about 25% against measured oxides. That one was 1.6 to 1.8 times too high for five of nine films with much La or Zr, and only 0.4 to 0.6 of the four highest measured constants, those of Nb₂O₅, SrTa₂O₆, LaLuO₃ and a bismuth borate.", "electronic_dielectric_constant": 3.35, "static_dielectric_constant": 11.9, "mean_born_charges_e": {"Al": 2.87, "Hf": 4.63, "O": -2.07}}, "run_times": ["r²SCAN+rVV10 relaxation, perturbation theory with a field and Allen–Feldman sums in our DFT code (96 atoms): 493 s on 16 vCPUs (AMD EPYC)."]}